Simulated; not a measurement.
{"formula": "BaGa2O4", "space_group": "Cc", "property": "band gap under pressure", "method": {"name": "r²SCAN, from cells of slightly less and more volume with the shape and atoms relaxed, at 0 K", "program": "dft", "known_error": "In our tests of r²SCAN on nine mostly stiff crystals without moments, the gap's dE/d ln V was on average 1.0 eV from the measured one and its dE/dP 7 meV per GPa, though a soft crystal's error per GPa can be many times that."}, "notes": ["The remaining notes are on the crystal's structure and ground state.", "The gap in r²SCAN is typically 20 to 30% too narrow, by our tests."], "caution": "Some of these results are doubtful; see the notes after them.", "values": {"gap_slope_with_pressure_meV_per_GPa": null, "gap_slope_with_log_volume_eV": null, "least_direct_gap_slope_with_log_volume_eV": null, "hydrostatic_bulk_modulus_GPa": null}, "structure": {"cell": {"a": 7.554, "b": 13.227, "c": 5.887, "beta": 129.23}, "sites": [["Ba", "4a", 0, 0.1265, 0], ["Ga", "4a", 0.113, 0.4338, 0.7511], ["Ga", "4a", 0.3216, 0.2206, 0.8103], ["O", "4a", 0.1031, 0.2457, 0.4134], ["O", "4a", 0.2318, 0.4835, 0.5756], ["O", "4a", 0.2293, 0.3115, 0.9551], ["O", "4a", 0.3121, 0.0928, 0.9348]], "relaxed_in": "r²SCAN", "starting_structure": "a calculated one from the Alexandria database"}, "ground_state": {"method": "r²SCAN", "program": "dft", "energy_above_hull_meV_per_atom": 58, "band_gap_eV": 3.58, "magnetic_order": "none"}, "notes_on_the_results": {"notes": ["Under pressure the cell's shape doesn't follow smoothly, so the numbers that follow may be far off, and don't count as results. With 2% less and more volume (steps of 0.02 in ln V), and the shape and atoms relaxed, the pressure changes by +0.47 and −0.81 GPa, which is a bulk modulus of 32.0 GPa. Each 1% of volume changes a by −0.56%, b by 0.99% and c by 0.07%, and the angles too. The r²SCAN gap changes by +51 meV when squeezed and by −48 meV when stretched, so dE/d ln V is −2.48 eV and dE/dP is 77.6 meV per GPa. The least direct gap changes by +48 meV when squeezed and by −40 meV when stretched, so its dE/d ln V is −2.20 eV and its dE/dP is 68.8 meV per GPa.", "The remaining notes are on the crystal's structure and ground state.", "The crystal lies 58 meV per atom above another structure of this formula, one built by analogy with a form of BaFe₂O₄, in space group Cmc2_1."]}, "run_times": {"this_property": ["r²SCAN relaxation in a fixed cell, 9 runs (14 atoms, 200 k-points): from 20 s (3 steps) to 36 s (5 steps) on 16 vCPUs (AMD EPYC), summing to 4.3 min.", "r²SCAN single point with band energies, 2 runs (14 atoms, bands at 61 k-points): 7 s (45 k-points) and 10 s (36 k-points) on 16 vCPUs (AMD EPYC).", "r²SCAN single point with band energies (14 atoms, 36 k-points, bands at 61 k-points): 25 s on 4 vCPUs (AMD EPYC).", "Together these used 76 vCPU-minutes."]}}